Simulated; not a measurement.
{"formula": "CsRbGd2Te4", "space_group": "P-6m2", "property": "band gap", "method": {"name": "HSE06, without phonons or spin–orbit coupling, but for the values that name the coupling", "program": "dft", "known_error": "In our tests on 150 semiconductors to which it gave 1 to 4 eV, HSE06 missed the measured gap by 0.3 eV on average, and was up to about 1 eV too narrow in ionic ones."}, "notes": ["Whether the gap is direct is judged in the zone of the magnetic cell, which is twice as large as the crystal's primitive cell and folds its bands.", "That is with the moments along c, and is only an estimate, since a magnet's band edges may be other states in the two methods.", "The remaining notes are on the crystal's structure and ground state.", "r²SCAN+rVV10 can choose the wrong magnetic order, or give one to a crystal that really has none."], "structure": {"cell": {"a": 4.526, "c": 17.317}, "sites": [["Cs", "1a", 0, 0, 0], ["Rb", "1d", "1/3", "2/3", 0.5], ["Gd", "2i", "2/3", "1/3", 0.256], ["Te", "2g", 0, 0, 0.355], ["Te", "2h", "1/3", "2/3", 0.157]], "relaxed_in": "r²SCAN+rVV10", "starting_structure": "a calculated one from the Open Quantum Materials Database"}, "values": {"band_gap_eV": 1.99, "gap_type": "direct", "least_direct_gap_eV": 1.99, "band_gap_with_spin_orbit_eV": 1.73}, "ground_state": {"method": "r²SCAN+rVV10", "program": "dft", "energy_above_hull_meV_per_atom": 1, "band_gap_eV": 1.65, "band_gap_with_spin_orbit_eV": 1.39, "magnetic_order": "antiferromagnetic"}, "notes_on_the_results": {"notes": ["The gap with spin–orbit coupling is HSE06's, less the 0.26 eV that the coupling takes from the gap in r²SCAN+rVV10 on this structure."]}, "run_times": {"this_property": ["HSE06 single point with band energies (16 atoms, 18 k-points, bands at 8 k-points, spin-polarised): 83 s on 32 vCPUs (Intel Xeon).", "PBEsol+U single point (16 atoms, 6 k-points, spin-polarised): 14 s on 4 vCPUs (Intel Xeon).", "HSE06 single point (16 atoms, 18 k-points, spin-polarised): 39 s on 32 vCPUs (Intel Xeon).", "Together these used 66 vCPU-minutes."]}}